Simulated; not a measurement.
{"formula": "InGa2F9", "space_group": "P321", "property": "large polarons", "method": {"name": "r²SCAN, by Fröhlich's model and Feynman's solution of it, from the band masses, the Born charges and the vibrations at Γ", "program": "our DFT code", "known_error": "In our tests on six simple semiconductors and halides, the electrons' coupling lay within 20% of the value that follows from measurements in five (listed by Devreese, arXiv:cond-mat/0004497) and was half of it in CuCl (whose measured phonon we took from memory), and holes, edges of d or f bands and compounds of Pb, Bi or Po weren't tested."}, "notes": ["Spin–orbit coupling is left out. Where an edge is made of the levels of In, other than s levels, it can change that carrier's mass severalfold, and the other values change with the mass.", "Masses are in electron masses, at the polar phonons' energy from each band edge, and α is the Fröhlich coupling. The model leaves out short-range forces, which can trap a carrier whatever its α.", "The remaining notes are on the crystal's structure and ground state.", "The gap of a halide in r²SCAN is typically 25 to 35% too narrow, by our tests."], "caution": "Some of these results are doubtful; see the notes after them.", "structure": {"cell": {"a": 5.001, "c": 7.007}, "sites": [["In", "1a", 0, 0, 0], ["Ga", "2d", "1/3", "2/3", 0.3469], ["F", "3f", 0.6174, 0, 0.5], ["F", "6g", 0.0504, 0.3457, 0.1871]], "relaxed_in": "r²SCAN", "starting_structure": "a calculated one, made by putting other elements into a structure from the Materials Project or the Crystallography Open Database and relaxing it with the learned potential PET-OMat"}, "values": {"electron_frohlich_coupling": 3.29, "electron_polaron_binding_meV": 183, "electron_polaron_mass_m_e": 1.1, "hole_frohlich_coupling": 10.4, "hole_polaron_binding_meV": null, "hole_polaron_mass_m_e": null, "mean_longitudinal_polar_phonon_meV": 53}, "ground_state": {"method": "r²SCAN", "program": "our DFT code", "energy_above_hull_meV_per_atom": 25, "magnetic_order": "none"}, "repeats": [{"of": "large polarons", "report": ["Where the record gives no value, any figure that this repeat has for it isn't a value either.", "Large polarons: repeated with the electronic permittivity and Born charges from finite fields in VASP with r²SCAN, and the bands from VASP, at its own edges.", "ε∞ is 2.22 and ε₀ is 5.87, and 1/ε∞ − 1/ε₀, as a mean over directions, is 0.279. The longitudinal polar modes that screen most lie between 30 and 80 meV.", "Electrons, at Γ: the conductivity mass is 0.52, and α uses ⟨√m⟩² = 0.52. With a mean phonon of 53 meV, α is 3.32 and the length √(ħ/2mω) is 11.8 Å. The polaron is bound by 183 meV, and its mass is 1.1.", "Holes, at A: the conductivity mass is 5.6, and α uses ⟨√m⟩² = 5.2, over 2 bands. With a mean phonon of 53 meV, α is 10.51 and the length √(ħ/2mω) is 3.7 Å. The polaron is bound by 768 meV, and its mass is 1000. The bands' mixing, which is left out, would make it heavier. By direction and band, the masses run from about 2.7 to 12 or more, so one mass stands for them only roughly. The polaron's binding and mass count as no value, since so strongly coupled a carrier may well trap itself and hop, which a large polaron's model doesn't describe."]}], "notes_on_the_results": {"notes": ["ε∞ is 2.23 and ε₀ is 5.87, and 1/ε∞ − 1/ε₀, as a mean over directions, is 0.278. The longitudinal polar modes that screen most lie between 30 and 80 meV.", "Electrons, at Γ: the conductivity mass is 0.52, and α uses ⟨√m⟩² = 0.52. Summed over the polar modes, α is 3.29, and with a mean phonon of 53 meV the length √(ħ/2mω) is 11.7 Å. The polaron is bound by 183 meV, and its mass is 1.1.", "Holes, at A: the conductivity mass is 5.6, and α uses ⟨√m⟩² = 5.2, over 2 bands. Summed over the polar modes, α is 10.43, and with a mean phonon of 53 meV the length √(ħ/2mω) is 3.7 Å. The polaron is bound by 764 meV, and its mass is 1000. The bands' mixing, which is left out, would make the polaron heavier. By direction and band, the masses run from about 2.7 to 12 or more, so one mass stands for them only roughly. The polaron's binding and mass count as no value, since so strongly coupled a carrier may well trap itself and hop, which a large polaron's model doesn't describe."]}, "run_times": {"this_property": ["Our DFT code, r²SCAN DFPT Γ-point phonons, permittivity and Born charges with their ground state (12 atoms, 72 k-points, further k-points of its own for the field's response): 18 s on 16 vCPUs (AMD EPYC).", "Our DFT code, r²SCAN single point with band energies, 2 runs (12 atoms, 72 k-points, bands at 56 k-points): 18 s each on 4 vCPUs (Intel Xeon).", "Together these used 7.2 vCPU-minutes."]}}